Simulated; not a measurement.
{"formula": "Ta5Mo4Zn", "space_group": "P4/mmm", "property": "plasma frequency and Fermi velocity", "method": {"name": "r²SCAN", "program": "The DFT code and BoltzTraP2 26.3.1", "known_error": "In our tests on 28 metals, its plasma frequencies missed the measured ones by 13% in the median and were mostly too high, most of all in the magnets Fe and FeSn, at 1.7 and 2.6 times the measured."}, "notes": ["BoltzTraP2 interpolated the bands from 1995 irreducible k-points. The sums over the Fermi surface are at 300 K, without spin–orbit coupling. The plasma frequency is Drude's, unscreened. All electrons are taken to have one mean free path λ, which isn't calculated. Correlations that make electrons heavier are left out."], "structure": {"cell": {"a": 3.245, "c": 15.674}, "sites": [["Ta", "1a", 0, 0, 0], ["Ta", "2g", 0, 0, 0.2038], ["Ta", "2g", 0, 0, 0.4022], ["Mo", "2h", 0.5, 0.5, 0.1018], ["Mo", "2h", 0.5, 0.5, 0.3069], ["Zn", "1d", 0.5, 0.5, 0.5]], "relaxed_in": "r²SCAN", "starting_structure": "a calculated one from the Alexandria database"}, "values": {"plasma_frequency_eV": 5.12, "rms_fermi_velocity_1e5_m_per_s": 5.47, "resistivity_times_mean_free_path_1e-16_ohm_m2": 11.2, "lowest_plasma_frequency_eV": 3.37, "highest_plasma_frequency_eV": 5.79, "resistivity_times_mean_free_path_along_best_axis_1e-16_ohm_m2": 8.79, "resistivity_times_mean_free_path_along_worst_axis_1e-16_ohm_m2": 24.3}, "ground_state": {"method": "r²SCAN", "program": "dft", "energy_above_hull_meV_per_atom": 33, "magnetic_order": "none"}, "notes_on_the_results": {"notes": ["The plasma frequency is 5.79 eV in the ab plane and 3.37 along c, with a root mean square of 5.12. On their own k-mesh, these sums have 0.55 states per eV and atom at the Fermi level.", "The resistivity times λ is 8.79 × 10⁻¹⁶ Ω m² in the ab plane and 24.3 along c, with a harmonic mean of 11.2."]}, "run_times": {"this_property": ["r²SCAN single point with band energies (10 atoms, 288 k-points, bands at 57 k-points): 18 s on 4 vCPUs (AMD EPYC).", "r²SCAN single point with band energies, 9 runs (10 atoms, 288 k-points): from 4 s (bands at 128 k-points) to 24 s (bands at 997 k-points) on 16 vCPUs (AMD EPYC), summing to 2.5 min.", "BoltzTraP2, band interpolation and Boltzmann transport, 5 runs (10 atoms, 12 bands): from 5 s (128 irreducible k-points) to 30 s (1,995 irreducible k-points) on 4 vCPUs (AMD EPYC), summing to 58 s.", "Together these used 46 vCPU-minutes."]}}